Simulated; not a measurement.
{"formula": "Fr3K2H5", "space_group": "C2/m", "property": "relaxed structure and formation energy", "method": {"name": "r²SCAN+rVV10", "program": "dft", "known_error": "On compounds with a large volume per atom in our tests, it missed measured formation enthalpies by 0.06 eV per atom and volumes by 1.7% on average."}, "notes": ["A learned potential took the relaxation's first steps, and DFT finished it. No distortion of lower symmetry was looked for, except any that an order of spins or orbitals brings, so the crystal may be unstable against one.", "The values with spin–orbit coupling rest on a further run, with no atom moved. All the others leave it out.", "The hull is built from a list of measured and predicted phases of these elements, in the same method. Most of those were relaxed by a learned potential and then loosely by DFT, which in a few left the potential's cell as it was.", "The formation energy leaves out zero-point energy, which matters with so much hydrogen.", "A label such as Fr1 counts that element's sites, in the structure's order.", "The formation energy is relative to bcc Fr (a calculated form, as the solid has never been made), bcc K and H₂ molecules.", "Our list of phases has no other structure of this formula, so none was compared.", "Nearly all the compounds of Fr from which the hull is built are copies of like elements' compounds, so a missing competing phase is likelier than usual.", "Francium has no stable isotope, so this crystal is radioactive.", "The gap in r²SCAN+rVV10 is typically 20 to 30% too narrow, by our tests."], "values": {"formation_energy_eV_per_atom": -0.236, "energy_above_hull_meV_per_atom": 24, "band_gap_eV": 2.48, "gap_is_direct": false, "least_direct_gap_eV": 2.5, "density_g_per_cm3": 4.39, "volume_Å3_per_atom": 28.44, "magnetic_order": "none", "formation_energy_with_spin_orbit_eV_per_atom": -0.239, "band_gap_with_spin_orbit_eV": 2.45, "least_direct_gap_with_spin_orbit_eV": 2.48, "dimensions_of_bonding": 3, "is_polar": false, "nearest_neighbours_Å": {"K–H": 2.84, "Fr–H": 3.05}, "neighbours": {"Fr1": "6 H (4 at 3.11 and 2 at 3.22 Å) [FrH₆ octahedron, angles 81 to 99°]", "Fr2": "6 H at 3.05 to 3.30 Å [FrH₆ octahedron, angles 85 to 96°]", "K": "6 H (1 at 2.84, 3 at 2.86 and 2 at 3.04 Å) [KH₆ octahedron, angles 84 to 98°]", "H1": "4 K at 3.04 Å and 2 Fr at 3.05 Å", "H2": "3 K (1 at 2.84 and 2 at 2.86 Å) and 3 Fr (2 at 3.21 and 1 at 3.22 Å)", "H3": "1 K at 2.86 Å and 5 Fr (2 at 3.10, 2 at 3.11 and 1 at 3.30 Å)"}, "lowest_mixture_of_other_formulas": [{"formula": "FrH", "space_group": "Fm-3m", "share_of_atoms": 0.6, "formation_energy_eV_per_atom": -0.226, "structure_is_by_analogy": true}, {"formula": "KH", "space_group": "Fm-3m", "share_of_atoms": 0.4, "formation_energy_eV_per_atom": -0.309, "structure_is_from": "the Materials Project"}], "energy_above_that_mixture_meV_per_atom": 24}, "structure": {"cell": {"a": 14.224, "b": 4.32, "c": 10.677, "beta": 119.88}, "sites": [["Fr", "2a", 0, 0, 0], ["Fr", "4i", 0.2053, 0, 0.7951], ["K", "4i", 0.3971, 0, 0.5928], ["H", "2c", 0, 0, 0.5], ["H", "4i", 0.1957, 0, 0.3295], ["H", "4i", 0.4137, 0, 0.1274]], "relaxed_in": "r²SCAN+rVV10", "before_relaxation": {"source": "a guess, made by putting other elements into another crystal's structure, with its cell estimated from like compounds, by learned potentials and a fit to DFT's volumes", "space_group": "C2/m", "cell": {"a": 14.539, "b": 4.396, "c": 10.859, "beta": 119.82}, "sites": [["Fr", "2a", 0, 0, 0], ["Fr", "4i", 0.2058, 0, 0.7936], ["K", "4i", 0.3981, 0, 0.5921], ["H", "2c", 0, 0, 0.5], ["H", "4i", 0.1965, 0, 0.3265], ["H", "4i", 0.4122, 0, 0.1231]]}}, "notes_on_the_results": {"notes": ["The relaxed crystal is itself among the listed phases, one built by analogy with a form of Cs₃K₂H₅.", "No moments survive from a start with parallel spins.", "The band gap is indirect, from the zone-boundary point k = (1, 0, −0.5) to the zone-boundary point k = (0, 0, 0.5). The least direct gap lies at the zone-boundary point k = (1, 0, −0.5). Here k is in the reciprocal axes of the conventional cell."]}, "run_times": {"relaxation_and_ground_state": ["The learned potential PET-MAD, first guess at the structure, which DFT may not use (10 atoms): 13 s on 4 vCPUs (AMD EPYC).", "r²SCAN+rVV10 single point, 2 runs (10 atoms): 36 s (24 k-points) and 83 s (36 k-points, spin-polarised) on 4 vCPUs (Intel Xeon).", "r²SCAN+rVV10 single point (10 atoms, 144 k-points): 7 s on 16 vCPUs (AMD EPYC).", "r²SCAN+rVV10 relaxation (10 atoms, 36 k-points, 6 steps): 18 s on 16 vCPUs (AMD EPYC).", "r²SCAN+rVV10 single point with band energies (10 atoms, 36 k-points, bands at 87 k-points): 8 s on 16 vCPUs (AMD EPYC).", "r²SCAN+rVV10 single point with band energies, 2 runs (10 atoms, 36 k-points): 25 s (bands at 11 k-points) and 49 s (bands at 34 k-points) on 4 vCPUs (Intel Xeon).", "r²SCAN+rVV10+SOC single point with band energies (10 atoms, 24 k-points, bands at 9 k-points): 32 s on 16 vCPUs (Intel Xeon).", "Together these used 31 vCPU-minutes."]}}